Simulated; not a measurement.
{"formula": "CsHg2F5", "space_group": "Immm", "property": "spin–orbit splittings at the band edges", "method": {"name": "r²SCAN with spin–orbit coupling", "program": "dft", "known_error": "In our tests on 11 semiconductors with no atom heavier than tellurium, r²SCAN's split-off energies were typically 5% under the measured ones (in Carrier and Wei, arXiv:cond-mat/0403409), while its gaps are usually too narrow, and its spin splittings have had only one test against measurement (Sakano et al., arXiv:1205.3005)."}, "notes": ["The bands, and so the gap, were made self-consistent with spin–orbit coupling, with no atom moved.", "The crystal has an inversion, which with time reversal keeps every level twofold, so no band's spins are split.", "Coordinates of k are in the reciprocal axes of the conventional cell.", "The remaining notes are on the crystal's structure and ground state.", "The gap of a halide in r²SCAN is typically 25 to 35% too narrow, by our tests.", "With spin–orbit coupling a gap in r²SCAN is usually too narrow, so it needn't be nearer the real one than the gap without."], "structure": {"cell": {"a": 3.733, "b": 5.961, "c": 12.148}, "sites": [["Cs", "2a", 0, 0, 0], ["Hg", "4j", 0.5, 0, 0.3139], ["F", "2d", 0.5, 0, 0.5], ["F", "8l", 0, 0.2528, 0.3363]], "relaxed_in": "r²SCAN", "starting_structure": "a calculated one from the Alexandria database"}, "values": {"r²SCAN_gap_without_the_coupling_eV": 2.01, "r²SCAN_gap_with_the_coupling_eV": 1.85, "valence_top_at": "zone-boundary point k = (0, 0, 1)", "conduction_bottom_at": "Γ", "valence_spin_splitting_meV": 0, "valence_spin_splitting_coefficient_α_eV_Å": 0, "conduction_spin_splitting_meV": 0, "conduction_spin_splitting_coefficient_α_eV_Å": 0}, "ground_state": {"method": "r²SCAN", "program": "dft", "energy_above_hull_meV_per_atom": 26, "magnetic_order": "none"}, "notes_on_the_results": {"notes": ["Without the coupling, the valence edge at the zone-boundary point k = (0, 0, 1) has three levels within 563 meV. With it, the second pair of levels there lies 422 meV lower than the first, and the third 720 meV lower. The closest fit to one threefold level has a split-off energy of 342 meV. That doesn't count as a value, since levels so far apart may be unrelated, and fit by chance.", "Without the coupling, the conduction edge isn't a threefold level that lies clear of the other bands, so it gets no split-off energy."]}, "run_times": {"this_property": ["r²SCAN+SOC single point with band energies (8 atoms, 64 k-points, with a search for the band edges over many further k-points): 4 s on 16 vCPUs (AMD EPYC)."]}}